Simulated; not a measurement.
{"formula": "AgAlSi2O6", "space_group": "C2/c", "property": "core-level binding energy in X-ray photoemission", "of": {"line": "Si 2p3/2"}, "method": {"name": "HSE06 without the valence electrons' spin–orbit coupling, with a core electron taken out of one atom in a supercell of 60 atoms, and the valence electrons relaxed (ΔSCF)", "program": "dft", "known_error": "In our tests without moments, this calculation in HSE06 missed 25 measured lines of B to Ti by 0.45 eV on average, mostly on the low side."}, "notes": ["The hole leaves the supercell charged. The DFT code adds 0.82 eV for its periodic images, with the electrons' permittivity of 2.7 to 2.8 that it gives in r²SCAN.", "Counted from the valence band's top, an energy tells as much of that top as of the atom's charge, and a spectrum that is counted from the Fermi level would lie higher.", "The energies are the calculation's own, with no measured line to set their scale. In the supercell, the DFT code's search for a lower state of the electrons was off. Satellites, vibrations and surfaces are left out.", "The remaining notes are on the crystal's structure and ground state.", "r²SCAN puts Cu's and Ag's filled d levels too high, so such a compound's gap is typically 0.8 to 1.5 eV too narrow, and can close."], "structure": {"cell": {"a": 9.943, "b": 10.891, "c": 5.254, "beta": 113.27}, "sites": [["Ag", "4e", 0, 0.093, 0.25], ["Al", "4e", 0, 0.7737, 0.25], ["Si", "8f", 0.2013, 0.4184, 0.1791], ["O", "8f", 0.0925, 0.3061, 0.0517], ["O", "8f", 0.1272, 0.125, 0.7018], ["O", "8f", 0.1775, 0.4773, 0.4426]], "relaxed_in": "r²SCAN", "starting_structure": "a calculated one from the Alexandria database"}, "values": {"binding_energy_from_the_valence_band_top_eV": 99.96, "counted_from": "the valence band's top"}, "ground_state": {"method": "r²SCAN", "program": "dft", "energy_above_hull_meV_per_atom": 45, "magnetic_order": "none"}, "notes_on_the_results": {"notes": ["The same calculation in plain r²SCAN gives 102.59 eV. Part of that difference is the core's own, and alike in all of the element's crystals."]}, "run_times": {"this_property": ["HSE06 single point (20 atoms, 18 k-points): 14 s on 16 vCPUs (Intel Xeon).", "r²SCAN DFPT permittivity and Born charges with their ground state (20 atoms, 80 k-points, further k-points of its own for the field's response): 33 s on 16 vCPUs (Intel Xeon).", "pydefect, image-charge correction: 2 s on 4 vCPUs (AMD EPYC).", "HSE06 ΔSCF core-level binding energy from a ground state and a spin-polarised core-hole run (60 atoms, 6 k-points): 20 min on 16 vCPUs (Intel Xeon).", "r²SCAN single point (20 atoms, 18 k-points): 5 s on 4 vCPUs (AMD EPYC).", "r²SCAN ΔSCF core-level binding energy from a ground state and a spin-polarised core-hole run (60 atoms, 6 k-points): 1.8 min on 16 vCPUs (Intel Xeon).", "Together these used 6.0 vCPU-hours."]}}